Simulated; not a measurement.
{"formula": "LuFeC2", "space_group": "Amm2", "property": "Bader charges", "method": {"name": "r²SCAN, with Bader's analysis of the density", "program": "our DFT code", "known_error": "In our tests on over 100 crystals, our DFT code's and VASP's mean charges of an element differed by 0.01 e in the median, and by about 0.3 e at most, in perchlorates, where our DFT code's match a calculation with all the electrons."}, "notes": ["A Bader charge is not an oxidation state: in a salt it's usually smaller, and in an alloy it also counts how the atoms share the space.", "Our own script averages the atoms' charges, and gives any maximum of the density on a bond between two like atoms of a non-metal or metalloid to those atoms.", "Electrons between the atoms, as in an electride, count as an atom's unless the density has a maximum there.", "The remaining notes are on the crystal's structure and ground state.", "r²SCAN puts the magnetic metals Cr, Fe and Co too low in energy beside many of their compounds, so one that has been made can seem unstable, most of all where that element is among its competing phases.", "r²SCAN can give a metal moments that are too large, or that the real one lacks, and can choose the wrong order."], "caution": "The crystal's structure or ground state is in some doubt; see the notes after the results.", "values": {"mean_charges_e": {"Lu": 1.82, "Fe": 0.36, "C": -1.09}, "mean_basin_volumes_Å3": {"Lu": 12.7, "Fe": 12.0, "C": 10.8}}, "structure": {"cell": {"a": 3.462, "b": 4.506, "c": 5.921}, "sites": [["Lu", "2a", 0, 0, 0], ["Fe", "2b", 0.5, 0, 0.3989], ["C", "4e", 0.5, 0.1562, 0.7081]], "relaxed_in": "r²SCAN", "starting_structure": "a calculated one from the Materials Project"}, "ground_state": {"method": "r²SCAN", "program": "our DFT code", "energy_above_hull_meV_per_atom": 48, "magnetic_order": "ferromagnetic", "kind_of_order_is_decided_in_this_method": false}, "notes_on_the_results": {"notes": ["The remaining notes are on the crystal's structure and ground state.", "The magnetic order is undecided, since the lowest states are too close to rank with confidence."]}, "run_times": {"this_property": ["Our DFT code, r²SCAN single point with Bader charges (4 atoms, 5,184 k-points, spin-polarised): 79 s on 16 vCPUs (AMD EPYC)."]}}